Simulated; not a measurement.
{"formula": "ZnNiF5", "space_group": "C2/c", "property": "magnetic ordering temperature, exchange couplings and magnons", "method": {"name": "r²SCAN+U (U = 2.4 eV on Ni) fit to collinear orders' energies, with a classical Monte Carlo", "program": "The DFT code and UppASD 6.0.2", "known_error": "On oxides and fluorides with a U it was mostly too low, and came within a quarter of the measured ordering temperature for 7 of 9 in our first test but only 1 of 11 in a second, where it gave 0.1 to 2 times the measured one, and it was far too high for a ferromagnetic iodide."}, "notes": ["The couplings are from the energies of collinear orders, with the relaxed crystal held. 16 runs were made, in cells of up to 28 atoms. The k-meshes have 30 to 60 points.", "The magnons are from linear spin-wave theory without anisotropy.", "The Curie–Weiss temperature is much rougher than an ordering temperature, and can have the wrong sign where couplings compete.", "A coupling's neighbours are the number of such pairs that an atom of its first site has, on average.", "With the same couplings, quantum spins S would have mean-field and Curie–Weiss temperatures (S + 1)/S times as large as these classical ones.", "With a U the couplings and magnons may still be too strong. Classical spins order too low, which can hide that in the temperature.", "The remaining notes are on the crystal's structure and ground state.", "In our tests on five chlorides and bromides, the gap in r²SCAN with a U was up to 1.5 eV too narrow. We have tested no fluoride, whose gap may be several eV too narrow.", "r²SCAN+U can choose the wrong magnetic order, or give one to a crystal that really has none."], "values": {"neel_temperature_K": 43, "mean_field_temperature_K": 105, "curie_weiss_temperature_K": -90, "model_keeps_the_order": true, "magnon_bandwidth_meV": 56, "fastest_magnon_speed_km_per_s": 28, "slowest_magnon_speed_km_per_s": 8.3, "mean_spins_with_what_they_induce_μB": {"Ni": 1.0}, "chief_couplings": [{"pair": "Ni–Ni", "distance_Å": 3.75, "neighbours": 2, "spins": "opposed", "J_meV": -12.2}, {"pair": "Ni–Ni", "distance_Å": 5.06, "neighbours": 4, "spins": "parallel", "J_meV": 0.35}, {"pair": "Ni–Ni", "distance_Å": 5.11, "neighbours": 2, "spins": "opposed", "J_meV": -0.47}, {"pair": "Ni–Ni", "distance_Å": 5.11, "neighbours": 2, "spins": "opposed", "J_meV": 0.04}, {"pair": "Ni–Ni", "distance_Å": 5.85, "neighbours": 2, "spins": "parallel", "J_meV": 0.29}, {"pair": "Ni–Ni", "distance_Å": 7.3, "neighbours": 2, "spins": "opposed", "J_meV": 0.06}]}, "structure": {"cell": {"a": 8.379, "b": 5.846, "c": 7.504, "beta": 117.64}, "sites": [["Zn", "4e", 0, 0.4667, 0.25], ["Ni", "4a", 0, 0, 0], ["F", "4e", 0, 0.123, 0.25], ["F", "8f", 0.0352, 0.2993, 0.9596], ["F", "8f", 0.239, 0.0482, 0.64]], "relaxed_in": "r²SCAN+U (U = 2.4 eV on Ni)", "starting_structure": "a calculated one from the Materials Project"}, "ground_state": {"method": "r²SCAN+U", "program": "dft", "energy_above_hull_meV_per_atom": 31, "magnetic_order": "antiferromagnetic"}, "notes_on_the_results": {"notes": ["They are fitted to E = −Σ J e·e over pairs of unit vectors, so a positive J favours parallel spins. There are 7 couplings, out to 7.3 Å, which take in those of longer bonds. Of the couplings, 1 is too small to tell from none, and taken as none. The fit misses the energies by 0.03 meV per spin, where those energies span 26 meV per spin.", "All of one atom's couplings add up to: Ni +27.1 meV. In such a sum each counts as positive where it favours this order. In the model, parallel spins lie 25 meV per spin above this order, with the structure held.", "In the model this order is stable against every small turn, so no spiral, canting or other order lies lower."]}, "run_times": {"this_property": ["r²SCAN+U single point, 14 runs (28 atoms, 30 k-points, spin-polarised): 12 to 22 s each on 16 vCPUs (AMD EPYC), summing to 3.8 min.", "r²SCAN+U single point, 2 runs (14 atoms, 60 k-points, spin-polarised): 12 to 27 s each on 4 vCPUs (AMD EPYC).", "UppASD, classical Heisenberg Monte Carlo temperature scan with the model's ground state and spin waves (4 spins and 28 couplings per cell, supercells of some thousands of spins): 23 s on 16 vCPUs (AMD EPYC).", "Together these used 70 vCPU-minutes."]}}